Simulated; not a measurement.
{"property": "hyperfine couplings of a paramagnetic defect, as ESR and ENDOR would see them", "host": "bulk hexagonal BN", "formula": "BN", "defect": "Al on a site of B next to B on a site of N", "symbol": "Al_B–B_N", "charge": -1, "spin_S": "1/2", "method": "Every coupling is calculated by DFT, and not measured, in the plane-wave PAW program VASP 6.6.1 (a patched build), with the tensors as in Szász, Hornos, Marsman and Gali (Phys. Rev. B 88, 075202). Each is under its method's name: the screened hybrid HSE06; DD-PBE0, an unscreened hybrid with a share of 1/ε∞ = 0.262 of exact exchange (with ε∞ from r²SCAN in our DFT code); the meta-GGA r²SCAN; or the GGA PBEsol. With less exact exchange a trapped carrier tends to spread further. The cell has 168 sites, on the measured lattice (Wyckoff, Crystal Structures, volume 1, 1963), with the Γ point alone, a cutoff of 400 eV and the PAW files Al_GW, B and N. The starting structure and the spin came from an earlier search over sites, shapes and spins, in r²SCAN and HSE06 in our DFT code. HSE06 relaxed it at that spin, aiming at forces under 0.05 eV/Å. Each method was then made self-consistent at that one structure and spin, from HSE06's orbitals. The contact term includes VASP's perturbative term for the core's polarisation at B and N, which VASP finds with a GGA's potential in every method. It leaves out the frozen core's polarisation at Al. The calculation is scalar-relativistic, with no spin–orbit coupling, and so has no g shift and no orbital term. It has no vibrations either. Nuclear spins, moments and abundances are from EasySpin's table, after Stone (IAEA INDC(NDS)-0658 and 0650).", "lab_check": "For nuclei other than transition-metal guests' own, the method passed its check against 73 measured couplings of 45 centres: HSE06's median error in a coupling's size was 7%, with 65 within 30%. DD-PBE0's was 7%, r²SCAN's 10% and PBEsol's 19%. HSE06's median error in 16 measured quadrupole couplings' sizes was 8%, and 58 of 71 centres had the point group of their source's model. Signs weren't checked, and many of the measured values were read from abstracts or from others' tables. Another 8 measured centres have no finished calculation.", "known_error": "In tests in HSE06 on a few centres, the largest coupling of the atom with the most spin changed by up to 7% in a cell twice as large (5 centres, in SiC, AlN, Si₃N₄ and HfO₂), by up to 3% with a higher cutoff and finer grids (9 centres), and by under 1% when relaxed further (10). In the first two of those tests, weaker couplings changed by up to 11% and 6%. All of those were at the Γ point. For five more centres in smaller cells of InGaZnO₄, In₂O₃ and ZnO, three of them at a mean-value point, the higher cutoff and finer grids changed none by over 4%. In narrower gaps the spin reaches further, and the errors are larger: for Se⁺ in Si, in PBEsol, 512 sites on a mesh changed the nearest Si's coupling by about 20%, and a weaker one by over a factor of two. Each PAW file was tested on a few small radicals or free ions, against all-electron X2C in PySCF in the same functional, with the coupling's operator by our own code. Each isotope below has VASP's error in a for the worst test with s-like spin, and for the worst with pure p or d spin, whose a comes from polarisation alone, where there was such a test. Those errors are percentages of the all-electron HSE06 value, and a positive one lies on the side away from zero. With p or d spin, much of r²SCAN's and PBEsol's difference from HSE06 in a is this error in the core's treatment, so b and the atoms' spins compare the functionals more fairly. The field gradients weren't tested in that way. Quadrupole couplings of B, Zn, Ga, Ge and In may be somewhat off. Searching 61 defects again, with three times the random moves, found a lower state at 7 of their 183 stable charges (4%).", "definitions": "Couplings are for H = S·A·I, with the state's whole spin S, and include the sign of the isotope's magnetic moment. The isotropic part a is the contact term. The axial part b is half of the dipolar principal value of largest size, so an axial tensor has a + 2b along its axis and a − b across it. At g = 2, 28.0 MHz splits a line by 1 mT. Vzz is the electric field gradient's principal value of largest size, and η is |Vxx − Vyy|/|Vzz|. In the methods other than HSE06, b and Vzz are from the principal values whose axes lie nearest to HSE06's. An atom's spin is the net spin, in electrons, of all the space that is nearer to it than to any other atom, so a vacancy's is shared among its neighbours. The parts by angular momentum are those within its PAW sphere, which misses much of a diffuse orbital and can take in some of a neighbour's. Places are in Å from the defect's middle. They and the axes are in the Cartesian frame of the primitive cell below. A small v is a vacancy.", "notes": ["The quadrupole coupling of Al may be somewhat too small, through its PAW file."], "structure_in_HSE06": {"in_words": "One B lies between the sites, with 3 B at 1.62 to 1.82 Å and 1 Al at 1.91 Å. One Al lies between the sites, with 3 N at 1.77 to 2.05 Å and 1 B at 1.91 Å. A 3-fold site of B is empty, 2.26 Å from the B and 1.06 Å from the Al. A 3-fold site of N is empty, 1.24 Å from the B and 1.75 Å from the Al. The two empty sites are 1.45 Å apart. Those two atoms are 1.91 Å apart. A host's atom between the sites, with an empty site beside it, has sometimes just swung aside, with its bonds whole.", "atoms_as_element_x_y_z_spin": ["B 0.00 1.10 0.58 0.51", "Al 0.00 -0.81 0.51 0.12", "N -1.40 -1.57 -0.27 0.02", "N 1.40 -1.57 -0.27 0.02", "B -1.34 1.45 -0.27 0.05", "B 1.34 1.45 -0.27 0.05", "B 0.00 0.62 2.33 0.01"]}, "spin_on_all_atoms_by_element": {"HSE06": {"Al": 0.12, "B": 0.69, "N": 0.19}, "DD-PBE0": {"Al": 0.12, "B": 0.69, "N": 0.19}, "r²SCAN": {"Al": 0.12, "B": 0.67, "N": 0.2}, "PBEsol": {"Al": 0.11, "B": 0.68, "N": 0.21}}, "isotopes": {"²⁷Al": {"I": "5/2", "γ/2π_MHz/T": 11.103, "Q_barn": 0.1466, "natural_abundance_percent": 100.0, "tests_on_radicals": {"with s-like spin": {"all_electron_a_in_HSE06_MHz": 640, "VASP's_error_percent": {"HSE06": -1, "r²SCAN": -5, "PBEsol": 0}}, "with pure p spin": {"all_electron_a_in_HSE06_MHz": -118, "VASP's_error_percent": {"HSE06": 4, "r²SCAN": 11, "PBEsol": -4}}, "VASP's_error_in_b_in_HSE06_percent": 0}}, "¹¹B": {"I": "3/2", "γ/2π_MHz/T": 13.663, "Q_barn": 0.04059, "natural_abundance_percent": 80.1, "tests_on_radicals": {"with s-like spin": {"all_electron_a_in_HSE06_MHz": 375, "VASP's_error_percent": {"HSE06": 1, "r²SCAN": 2, "PBEsol": 4}}, "with pure p spin": {"all_electron_a_in_HSE06_MHz": -22.0, "VASP's_error_percent": {"HSE06": 99, "r²SCAN": -81, "PBEsol": 5}}, "VASP's_error_in_b_in_HSE06_percent": 2}}, "¹⁴N": {"I": "1", "γ/2π_MHz/T": 3.078, "Q_barn": 0.02044, "natural_abundance_percent": 99.632, "tests_on_radicals": {"with s-like spin": {"all_electron_a_in_HSE06_MHz": 127, "VASP's_error_percent": {"HSE06": 2, "r²SCAN": 13, "PBEsol": 5}}, "with pure p spin": {"all_electron_a_in_HSE06_MHz": 26.2, "VASP's_error_percent": {"HSE06": 6, "r²SCAN": 67, "PBEsol": 22}}, "VASP's_error_in_b_in_HSE06_percent": 3}}}, "about_the_shells": "No symmetry was imposed on the runs. The approximate point group has those of the crystal's operations that keep the nearby atoms within 0.07 Å (0.2 Å in a flexible network, if its bonds match), and the main spins and their couplings within 15%, in HSE06 or on a mesh if one was run. Spins and tensors are averaged over it, since the supercell and its k-point often have less symmetry than the defect. Where they split like nuclei by more than that, the group found is too low. A shell is the nuclei of one element that lie about as far from the defect's middle and whose principal values match within about 5% of the largest, by symmetry or by chance. Its values are their mean, and its place, neighbours and axis are those of one of them. Only the defect's own atoms, those with the most spin and the most strongly coupled are given, and none that lies nearly as close to the defect's image in the next cell. The values are for one frozen structure, whose spin can be gathered on fewer atoms than ESR finds. A real centre that hops or tunnels between like distortions shows their average, and one on another of the host's sites may differ.", "approximate_point_group": "Cs", "shells": [{"nucleus": "²⁷Al", "count": 1, "role": "the defect's own", "place_Å": "0.00 -0.81 0.51", "from_the_nearest_atom_with_the_most_spin_Å": 1.91, "neighbours": "3 N at 1.77 to 2.05 Å and 1 B at 1.91 Å", "spin_on_each_atom": {"HSE06": 0.122, "DD-PBE0": 0.122, "r²SCAN": 0.122, "PBEsol": 0.107}, "spin_in_its_sphere_in_HSE06": {"s": 0.031, "p": 0.057, "d": 0.011}, "isotropic_a_MHz": {"HSE06": 273, "DD-PBE0": 276, "r²SCAN": 272, "PBEsol": 234}, "axial_b_MHz": {"HSE06": 23.6, "DD-PBE0": 23.7, "r²SCAN": 23.5, "PBEsol": 20.8}, "principal_values_in_HSE06_MHz": [320, 250, 249], "axis_of_b_in_HSE06": "0.00 1.00 -0.06", "quadrupole_coupling_eQVzz/h_MHz": {"HSE06": 20.0, "DD-PBE0": 20.0, "r²SCAN": 19.4, "PBEsol": 19.7}, "η_in_HSE06": 0.2}, {"nucleus": "¹¹B", "count": 1, "role": "the defect's own and the one with the most spin in HSE06", "place_Å": "0.00 1.10 0.58", "neighbours": "3 B at 1.62 to 1.82 Å and 1 Al at 1.91 Å", "spin_on_each_atom": {"HSE06": 0.513, "DD-PBE0": 0.515, "r²SCAN": 0.516, "PBEsol": 0.466}, "spin_in_its_sphere_in_HSE06": {"s": 0.043, "p": 0.274}, "isotropic_a_MHz": {"HSE06": 161, "DD-PBE0": 161, "r²SCAN": 187, "PBEsol": 157}, "core's_part_of_a_in_HSE06_MHz": -39.2, "axial_b_MHz": {"HSE06": 32.2, "DD-PBE0": 32.2, "r²SCAN": 33.0, "PBEsol": 28.9}, "principal_values_in_HSE06_MHz": [226, 130, 128], "axis_of_b_in_HSE06": "0.00 0.93 0.36", "quadrupole_coupling_eQVzz/h_MHz": {"HSE06": 2.72, "DD-PBE0": 2.72, "r²SCAN": 2.59, "PBEsol": 2.74}, "η_in_HSE06": 0.4}, {"nucleus": "¹¹B", "count": 2, "place_Å": "-1.34 1.45 -0.27", "from_the_nearest_atom_with_the_most_spin_Å": 1.62, "neighbours": "2 N at 1.46 Å and 1 B at 1.62 Å", "spin_on_each_atom": {"HSE06": 0.047, "DD-PBE0": 0.047, "r²SCAN": 0.041, "PBEsol": 0.054}, "spin_in_its_sphere_in_HSE06": {"s": -0.003, "p": 0.012}, "isotropic_a_MHz": {"HSE06": -18.4, "DD-PBE0": -18.7, "r²SCAN": -20.6, "PBEsol": -11.6}, "core's_part_of_a_in_HSE06_MHz": -2.2, "axial_b_MHz": {"HSE06": 4.38, "DD-PBE0": 4.39, "r²SCAN": 4.44, "PBEsol": 4.05}, "principal_values_in_HSE06_MHz": [-24.1, -21.5, -9.66], "axis_of_b_in_HSE06": "0.34 0.18 0.92", "quadrupole_coupling_eQVzz/h_MHz": {"HSE06": 4.33, "DD-PBE0": 4.34, "r²SCAN": 4.32, "PBEsol": 4.02}, "η_in_HSE06": 0.4}, {"nucleus": "¹¹B", "count": 1, "place_Å": "0.00 0.62 2.33", "from_the_nearest_atom_with_the_most_spin_Å": 1.82, "neighbours": "3 N at 1.53 to 1.59 Å and 1 B at 1.82 Å", "spin_on_each_atom": {"HSE06": 0.005, "DD-PBE0": 0.005, "r²SCAN": 0.002, "PBEsol": 0.007}, "spin_in_its_sphere_in_HSE06": {"s": -0.003, "p": -0.006}, "isotropic_a_MHz": {"HSE06": -12.8, "DD-PBE0": -12.9, "r²SCAN": -14.9, "PBEsol": -10.3}, "core's_part_of_a_in_HSE06_MHz": 0.8, "axial_b_MHz": {"HSE06": 2.16, "DD-PBE0": 2.16, "r²SCAN": 2.11, "PBEsol": 1.84}, "principal_values_in_HSE06_MHz": [-15.1, -14.7, -8.44], "axis_of_b_in_HSE06": "0.00 -0.64 0.76", "quadrupole_coupling_eQVzz/h_MHz": {"HSE06": 0.69, "DD-PBE0": 0.69, "r²SCAN": 0.7, "PBEsol": 0.65}, "η_in_HSE06": 0.25}, {"nucleus": "¹⁴N", "count": 2, "place_Å": "1.29 2.86 -0.68", "from_the_nearest_atom_with_the_most_spin_Å": 2.51, "neighbours": "3 B at 1.43 to 1.47 Å", "spin_on_each_atom": {"HSE06": 0.035, "DD-PBE0": 0.035, "r²SCAN": 0.037, "PBEsol": 0.035}, "spin_in_its_sphere_in_HSE06": {"s": 0.004, "p": 0.021}, "isotropic_a_MHz": {"HSE06": 10.4, "DD-PBE0": 10.4, "r²SCAN": 11.8, "PBEsol": 9.3}, "core's_part_of_a_in_HSE06_MHz": -1.5, "axial_b_MHz": {"HSE06": 1.87, "DD-PBE0": 1.87, "r²SCAN": 2.04, "PBEsol": 1.84}, "principal_values_in_HSE06_MHz": [14.1, 8.53, 8.46], "axis_of_b_in_HSE06": "-0.24 -0.41 0.88", "quadrupole_coupling_eQVzz/h_MHz": {"HSE06": 0.52, "DD-PBE0": 0.52, "r²SCAN": 0.52, "PBEsol": 0.56}, "η_in_HSE06": 0.84}, {"nucleus": "¹⁴N", "count": 2, "place_Å": "1.27 1.27 2.86", "from_the_nearest_atom_with_the_most_spin_Å": 2.62, "neighbours": "3 B at 1.42 to 1.53 Å", "spin_on_each_atom": {"HSE06": 0.024, "DD-PBE0": 0.024, "r²SCAN": 0.025, "PBEsol": 0.026}, "spin_in_its_sphere_in_HSE06": {"s": 0.002, "p": 0.015}, "isotropic_a_MHz": {"HSE06": 6.55, "DD-PBE0": 6.6, "r²SCAN": 7.12, "PBEsol": 5.88}, "core's_part_of_a_in_HSE06_MHz": -1.08, "axial_b_MHz": {"HSE06": 1.36, "DD-PBE0": 1.36, "r²SCAN": 1.44, "PBEsol": 1.4}, "principal_values_in_HSE06_MHz": [9.27, 5.23, 5.15], "axis_of_b_in_HSE06": "0.36 -0.11 0.93", "quadrupole_coupling_eQVzz/h_MHz": {"HSE06": -0.8, "DD-PBE0": -0.81, "r²SCAN": -0.78, "PBEsol": -0.68}, "η_in_HSE06": 0.43}, {"nucleus": "¹⁴N", "count": 2, "place_Å": "1.40 -1.57 -0.27", "from_the_nearest_atom_with_the_most_spin_Å": 3.13, "neighbours": "2 B at 1.41 Å and 1 Al at 1.77 Å", "spin_on_each_atom": {"HSE06": 0.016, "DD-PBE0": 0.016, "r²SCAN": 0.016, "PBEsol": 0.016}, "spin_in_its_sphere_in_HSE06": {"s": 0.002, "p": 0.01}, "isotropic_a_MHz": {"HSE06": 5.17, "DD-PBE0": 5.22, "r²SCAN": 5.46, "PBEsol": 4.21}, "core's_part_of_a_in_HSE06_MHz": -0.73, "axial_b_MHz": {"HSE06": 0.97, "DD-PBE0": 0.97, "r²SCAN": 1.02, "PBEsol": 0.98}, "principal_values_in_HSE06_MHz": [7.12, 4.23, 4.17], "axis_of_b_in_HSE06": "-0.65 0.75 0.15", "quadrupole_coupling_eQVzz/h_MHz": {"HSE06": -1.9, "DD-PBE0": -1.91, "r²SCAN": -1.96, "PBEsol": -1.86}, "η_in_HSE06": 0.08}, {"nucleus": "¹⁴N", "count": 1, "place_Å": "0.00 -0.95 2.56", "from_the_nearest_atom_with_the_most_spin_Å": 2.86, "neighbours": "3 B at 1.46 to 1.59 Å and 1 Al at 2.05 Å", "spin_on_each_atom": {"HSE06": 0.004, "DD-PBE0": 0.004, "r²SCAN": 0.004, "PBEsol": 0.005}, "spin_in_its_sphere_in_HSE06": {"s": 0.001, "p": 0.003}, "isotropic_a_MHz": {"HSE06": 2.11, "DD-PBE0": 2.1, "r²SCAN": 2.15, "PBEsol": 2.47}, "core's_part_of_a_in_HSE06_MHz": -0.2, "axial_b_MHz": {"HSE06": 0.36, "DD-PBE0": 0.36, "r²SCAN": 0.37, "PBEsol": 0.37}, "principal_values_in_HSE06_MHz": [2.83, 1.8, 1.71], "axis_of_b_in_HSE06": "0.00 0.85 -0.53", "quadrupole_coupling_eQVzz/h_MHz": {"HSE06": -0.46, "DD-PBE0": -0.47, "r²SCAN": -0.49, "PBEsol": -0.42}, "η_in_HSE06": 0.0}], "agreement_between_methods": {"about": "Each is against HSE06. The overlap is 1 − Σ|s − s′|/Σ(|s| + |s′|) over all atoms, and is 1 where their spins are the same. The counts and the mean are over the shells above that have a principal value of 5 MHz or more in HSE06, and the mean is of the changes' sizes, in the principal value whose axis lies nearest to that of HSE06's largest. DD-PBE0 has nearly HSE06's share of exact exchange in this host, so their agreement is little test.", "DD-PBE0": {"overlap_of_the_atoms'_spins": 1.0, "shells_with_the_same_sign_of_a": "7 of 7", "same_strongest_shell": true, "mean_change_in_the_largest_principal_value_percent": 1}, "r²SCAN": {"overlap_of_the_atoms'_spins": 0.98, "shells_with_the_same_sign_of_a": "7 of 7", "same_strongest_shell": true, "mean_change_in_the_largest_principal_value_percent": 9}, "PBEsol": {"overlap_of_the_atoms'_spins": 0.94, "shells_with_the_same_sign_of_a": "7 of 7", "same_strongest_shell": true, "mean_change_in_the_largest_principal_value_percent": 14}}, "host_crystal": {"space_group": "P6_3/mmc", "primitive_cell_Å": ["2.5040 0.0000 0.0000", "-1.2520 2.1685 0.0000", "0.0000 0.0000 6.6610"], "supercell_matrix": [[-2, 3, -1], [-2, 3, 1], [5, 3, -1]], "nearest_image_Å": 12.8}, "run_times": ["a rough start in PBEsol or PBEsol+U, an HSE06 relaxation, and the couplings in HSE06 and then in the three other methods, in VASP (168 atoms): 1,842 s on 16 vCPUs (AMD EPYC)."]}